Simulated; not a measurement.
{"formula": "KAcTe2", "space_group": "P6_3/mmc", "property": "Bader charges", "method": {"name": "r²SCAN+rVV10, with Bader's analysis of the density", "program": "our DFT code", "known_error": "In our tests on over 100 crystals, our DFT code's and VASP's mean charges of an element differed by 0.01 e in the median, and by about 0.3 e at most, in perchlorates, where our DFT code's match a calculation with all the electrons."}, "notes": ["A Bader charge is not an oxidation state: in a salt it's usually smaller, and in an alloy it also counts how the atoms share the space.", "Our own script averages the atoms' charges, and gives any maximum of the density on a bond between two like atoms of a non-metal or metalloid to those atoms.", "The values leave out spin–orbit coupling.", "The remaining notes are on the crystal's structure and ground state.", "The gap in r²SCAN+rVV10 is typically 20 to 30% too narrow, by our tests.", "With spin–orbit coupling a gap in r²SCAN+rVV10 is usually too narrow, so it needn't be nearer the real one than the gap without."], "values": {"mean_charges_e": {"K": 0.81, "Ac": 1.92, "Te": -1.36}, "mean_basin_volumes_Å3": {"K": 23.5, "Ac": 27.7, "Te": 55.5}}, "structure": {"cell": {"a": 4.795, "c": 16.511}, "sites": [["K", "2c", "1/3", "2/3", 0.25], ["Ac", "2a", 0, 0, 0], ["Te", "4f", "1/3", "2/3", 0.6126]], "relaxed_in": "r²SCAN+rVV10", "starting_structure": "a calculated one from the Alexandria database"}, "ground_state": {"method": "r²SCAN+rVV10", "program": "our DFT code", "energy_above_hull_meV_per_atom": 14, "magnetic_order": "none"}, "notes_on_the_results": {"notes": ["The remaining notes are on the crystal's structure and ground state.", "The crystal lies 14 meV per atom above another structure of this formula, one built by analogy with a form of KLaTe₂, in space group R-3m."]}, "run_times": {"this_property": ["Our DFT code, r²SCAN+rVV10 single point with Bader charges (8 atoms, 192 k-points): 40 s on 4 vCPUs (Intel Xeon)."]}}